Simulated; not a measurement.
{"subject": "InAs with Tl on 1.56% of the In sites (2.8×10²⁰ cm⁻³)", "series": ["Dopants on 1.56% of the In sites of InAs (2.8×10²⁰ cm⁻³)", "Tl on In in InAs"], "host": {"name": "InAs", "space_group": "F-43m", "conventional_vectors_ang": {"a": [6.082, 0.0, 0.0], "b": [0.0, 6.082, 0.0], "c": [0.0, 0.0, 6.082]}, "about": "Its lattice was relaxed beforehand in our DFT code, with r²SCAN+rVV10.", "conduction_edge_at": "Γ", "valence_edge_at": "Γ"}, "cell": {"about": "One neutral dopant in a periodic cell with the undoped lattice, so the dopants form an ordered array, all of them substitutional, with no pairs, clusters or compensating defects. It doesn't show whether so much can be dissolved, or how much of it would be active in a real sample. In particular, one neutral dopant can't form a negative DX centre by taking another's electron.", "formula": "In63As64Tl", "nearest_dopants_apart_ang": 17.2, "vectors_ang": [[0.0, 12.165, 12.165], [12.165, 0.0, 12.165], [12.165, 12.165, 0.0]]}, "structure": {"method": "r²SCAN in VASP 6.6.1 (our patched build), on a k-mesh of 3×3×3, through Γ, with our own optimiser. PBEsol first relaxed 6 starts with no symmetry in a cell of 64 atoms: the dopant on its site, with its neighbours moved out or in, with a bond broken in either of two ways, and shaken. r²SCAN then relaxed the lowest few there, each with the symmetry that it nearly had, and the best once more with no symmetry and a bond stretched. The lowest, and up to three others that might be lower at this concentration, were then relaxed in this cell. A form with less symmetry is taken only if it's lower by about 0.03 eV. In r²SCAN, a dopant whose valence differs from the replaced atom's began with a moment, and unless one is given lost it, or was lower without it. A hybrid's own relaxation, which wasn't run, might trap a carrier that this leaves free.", "site": "In site, beside 4 As", "point_group": "-43m", "keeps_the_site's_symmetry": true, "dopant's_move_ang": 0.0, "bonds_ang": ["As 2.681", "As 2.681", "As 2.681", "As 2.681"], "the_replaced_atom's_bonds_ang": ["As 2.634", "As 2.634", "As 2.634", "As 2.634"], "atoms_near_the_dopant_ang": ["Tl 0.000 0.000 0.000", "As 1.548 -1.548 -1.548", "As -1.548 1.548 -1.548", "As -1.548 -1.548 1.548", "As 1.548 1.548 1.548"]}, "lattice_strain": {"method": "r²SCAN in VASP 6.6.1 (our patched build): the doped cell's stress, less the undoped cell's and corrected for the plane waves' cutoff and the forces left on its atoms, over the host's stiffness. This is the strain that would free the cell, to first order, averaged over the dopant's orientations. It includes the free carriers' own effect. The bands below are at the undoped lattice, and the gap's further change is the undoped host's under this strain, in r²SCAN.", "known_error": "Against measured lattices, for 17 dopants in Si, Ge, diamond, GaAs, GaSb and two oxides, the median error in the strain over the dopants' density was 0.25 Å³, or 9%, with every sign right, which passed our check. In those oxides, Nb's in SrTiO₃ was 1% too large, and Sn's in In₂O₃ 37% too small. It has no layered host.", "mean_linear_strain_percent": 0.038, "linear_strain_over_the_dopants'_density_ang3": 1.36, "gap's_further_change_eV": -0.006}, "bands": {"method": "Each method is a self-consistent run in VASP 6.6.1 (our patched build) on the structure above, with a Gaussian smearing of 0.08 eV and no spin–orbit coupling. Our own script unfolds its orbitals by projecting them on the host's Bloch states. A doped cell's band edge is where most of the weight of the host's edge state has gone, so the dopant's own states may lie in the gap beyond it. Where the dopant splits degenerate states, an edge or valley is the mean of those that fold onto one k-point of the cell. Changes are from the same cell with no dopant, and an edge's own shift is against the mean potential at the cores of the host's atoms beyond the dopant's neighbours. A share on an atom is that of the weight within all the atoms' spheres. Carriers count as free where over half of their orbital (or 35%, if that gives a whole number of them) lies on the host's few states nearest the edge, or nearly all on its nearest dozen, and the edge itself holds some. Two filled orbitals that share one such state evenly count as one. The plane waves reach 330 eV, with the PAW files As_GW, In_d_GW and Tl_d_GW. The array folds host states near the conduction edge onto each other, and the dopant's self-consistent potential mixes them. The scattering potential is the root-mean-square matrix element between those that first become nearly level, about 1.25 eV from the edge and 0.45 Å⁻¹ apart, times the cell's volume. Where a second band is nearly level at the same wavevector, the mean includes the element with it too, which may be zero by symmetry. In the Born approximation the rate of scattering between them goes as its square. It isn't a mobility, and says nothing of scattering between other states. It's left out where the dopant mixes them strongly with further levels.", "known_error": "For 11 isovalent dopants in tetrahedral hosts and In₂O₃, HSE06's change of gap, with the lattice free, always had the measured sign, and a median error of 0.02 eV, or 18% (15 to 34% in the meta-GGAs). It missed our check on the differences between one host's dopants. In our tests on F in ZnO and Al in Si, a cutoff of 620 eV with finer grids moved the meta-GGAs' change of gap, Fermi level and mass by at most 1%. For Al in 54 atoms of Si, a finer k-mesh moved HSE06's by 3%, 1% and under 1%. The array's shape matters. For 147 dopants in two shapes of cell, scaled to one concentration, r²SCAN's change of gap differed by a median of 0.012 eV (28% of it), and for one in ten by over 0.04 eV, or more than its own size. ", "r²SCAN, a meta-GGA": {"k_mesh": "3×3×3, through Γ", "spin": "It was run without spin.", "outcome": "It gives no free carriers.", "gap_change_eV": -0.026, "conduction_edge": {"shift_eV": -0.019, "weight_kept_percent": 100, "on_the_dopant_percent": 1.2}, "valence_edge": {"shift_eV": 0.007, "weight_kept_percent": 100, "on_the_dopant_percent": 0.5}, "conduction_band_at_the_level_that_one_electron_for_each_dopant_would_reach": {"slope_over_the_undoped_band's": 0.99, "at_each_pair_of_k_points": [1.0, 1.0, 0.99, 0.99], "with_only_the_seven_nearest_put_down_to_the_array": 0.99, "with_the_array's_own_slowing": 0.98, "weight_kept_percent": 98, "on_the_dopant_percent": 3.9, "mostly_in_its_shell": "s", "on_the_replaced_atom_when_undoped_percent": 1.0}, "scattering_potential_for_electrons_eV_ang3": 55.0}, "TASK, a meta-GGA made for band gaps": {"k_mesh": "3×3×3, through Γ", "spin": "It was run without spin.", "outcome": "It gives no free carriers.", "gap_change_eV": -0.038, "conduction_edge": {"shift_eV": -0.03, "weight_kept_percent": 99, "on_the_dopant_percent": 2.0}, "valence_edge": {"shift_eV": 0.008, "weight_kept_percent": 100, "on_the_dopant_percent": 0.5}, "conduction_band_at_the_level_that_one_electron_for_each_dopant_would_reach": {"slope_over_the_undoped_band's": 0.98, "at_each_pair_of_k_points": [1.01, 1.01, 0.97, 0.97], "with_only_the_seven_nearest_put_down_to_the_array": 0.98, "with_the_array's_own_slowing": 0.97, "weight_kept_percent": 96, "on_the_dopant_percent": 8.4, "mostly_in_its_shell": "s", "on_the_replaced_atom_when_undoped_percent": 0.9}, "scattering_potential_for_electrons_eV_ang3": 100.0}, "LAK, a meta-GGA made for gaps and bonding": {"k_mesh": "3×3×3, through Γ", "spin": "It was run without spin.", "outcome": "It gives no free carriers.", "gap_change_eV": -0.034, "conduction_edge": {"shift_eV": -0.025, "weight_kept_percent": 99, "on_the_dopant_percent": 1.6}, "valence_edge": {"shift_eV": 0.009, "weight_kept_percent": 100, "on_the_dopant_percent": 0.6}, "gap_between_the_cell's_filled_and_empty_bands_at_the_k_points_run_eV": 0.554, "conduction_band_at_the_level_that_one_electron_for_each_dopant_would_reach": {"slope_over_the_undoped_band's": 0.98, "at_each_pair_of_k_points": [0.98, 0.98, 0.98, 0.98], "with_only_the_seven_nearest_put_down_to_the_array": 0.98, "with_the_array's_own_slowing": 0.96, "weight_kept_percent": 97, "on_the_dopant_percent": 6.5, "mostly_in_its_shell": "s", "on_the_replaced_atom_when_undoped_percent": 0.9}, "scattering_potential_for_electrons_eV_ang3": 80.0}, "no_result": {"HSE06": "It wasn't run in this cell."}}, "run_times": ["PBEsol relaxation of a doped cell in VASP, 6 runs (64 atoms): 218 to 606 s each on 8 vCPUs (AMD EPYC, Intel Xeon).", "r²SCAN relaxation of a doped cell in VASP (64 atoms): 669 s on 16 vCPUs (AMD EPYC).", "r²SCAN relaxation of a doped cell in VASP, 2 runs (64 to 128 atoms): 1,277 to 3,207 s each on 32 vCPUs (AMD EPYC, Intel Xeon).", "r²SCAN bands of the doped cell in VASP (128 atoms): 3,811 s on 32 vCPUs (AMD EPYC).", "r²SCAN bands of the undoped cell in VASP (128 atoms): 3,696 s on 32 vCPUs (AMD EPYC).", "TASK bands of the doped cell in VASP (128 atoms): 3,298 s on 32 vCPUs (Intel Xeon).", "TASK bands of the undoped cell in VASP (128 atoms): 4,519 s on 32 vCPUs (AMD EPYC).", "LAK bands of the doped cell in VASP (128 atoms): 3,430 s on 32 vCPUs (AMD EPYC).", "LAK bands of the undoped cell in VASP (128 atoms): 5,405 s on 32 vCPUs (AMD EPYC).", "r²SCAN stress of the doped cell in VASP (128 atoms): 2,679 s on 32 vCPUs (AMD EPYC).", "r²SCAN stress of the undoped cell in VASP (128 atoms): 3,291 s on 32 vCPUs (AMD EPYC)."]}